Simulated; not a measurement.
{"formula": "Fe4Rh", "space_group": "I4/mmm", "property": "optical response and colour of a metal", "method": {"name": "r²SCAN", "program": "dft", "known_error": "In our tests on 21 metals, its reflectance near 633 nm missed the measured one by 4 percentage points in the median, but by 19 to 28 in copper, TiN and AuAl₂, and in an earlier test by 38 in VN."}, "notes": ["The spectrum is that of independent particles, without local fields or spin–orbit coupling. The free electrons' damping isn't calculated, but taken as 0.1 eV. The transitions between bands are smeared by 0.1 eV, and their lifetimes, which would smooth peaks and dips, are left out.", "A reflectance is a flat surface's at normal incidence, and the colour is that of its mirror reflection in daylight. They and ε are means over polarisations. The film is free-standing and has that mean ε, and the sunlight is AM1.5G. The sphere is far smaller than the wavelength, and a value for a range is a mean over photon energy. The dip is the lowest clear local minimum from 390 to 750 nm, and its place is only rough.", "These are the figures of the magnetic order that is given, and can change much with that order. The plasma energy and colour can be far off if the moments are false.", "The lowest plasmon is taken as the first energy at which ε₁ rises through zero with an ε₂ under 2, or under 5 if that zero is sharp. The strongest peak of energy loss can lie far higher. Over 8 eV ε₁ often grazes zero, so the plasmon can be many eV wide, and another zero could have counted. Its energy hasn't been tested against measurement.", "The remaining notes are on the crystal's structure and ground state.", "r²SCAN can give a metal moments that are too large, or that the real one lacks, and can choose the wrong order."], "caution": "The crystal's structure or ground state is in some doubt; see the notes after the results.", "structure": {"cell": {"a": 2.909, "c": 14.676}, "sites": [["Fe", "4e", 0, 0, 0.2022], ["Fe", "4e", 0, 0, 0.3953], ["Rh", "2a", 0, 0, 0]], "relaxed_in": "r²SCAN", "starting_structure": "a calculated one from the Alexandria database"}, "values": {"unscreened_plasma_energy_of_free_electrons_eV": 5.64, "least_unscreened_plasma_energy_over_polarisations_eV": 5.58, "polarisation_of_plasmon_and_onset": "none, as they are those of the mean ε", "lowest_plasmon_eV": 8.87, "interband_onset_eV": null, "reflectance_percent": {"450 nm": 54, "550 nm": 56, "633 nm": 53, "650 nm": 53}, "permittivity_at_633_nm": {"ε1": 2.6, "ε2": 22}, "dip_in_reflectance": {"wavelength_nm": 620, "reflectance_percent": 53}, "interband_ε2": {"0.5 eV": 38, "0.75 eV": 33, "1 eV": 33, "1.25 eV": 28, "1.5 eV": 23, "2 eV": 22, "3 eV": 19, "5 eV": 6.4}, "colour_CIELAB": {"L*": 79, "a*": -3, "b*": 1, "C*": 3}, "sunlight_absorbed_by_an_opaque_piece_percent": 39, "daylight_through_a_10_nm_film_percent": 19, "width_of_hyperbolic_range_eV": 0.0, "absorption_of_a_small_sphere_in_water_um2_per_um3": {"400 to 700 nm": 12, "700 to 1350 nm": 5.4}, "mean_interband_ε2_from_800_to_2500_nm": 31}, "ground_state": {"method": "r²SCAN", "program": "dft", "energy_above_hull_meV_per_atom": 0, "magnetic_order": "ferromagnetic"}, "notes_on_the_results": {"notes": ["The free electrons' plasma energy is 5.64 eV (5.6 across c and 5.7 along c). The mean ε₁ first rises through zero at 1.70 eV, but with an ε₂ of 22 that is too damped to count as a plasmon. The lowest zero that is sharp, or has little loss, is the plasmon at 8.87 eV.", "The mean ε₂ of the transitions between bands is already over 1 at 0.3 eV, the lowest energy that is looked at, so no onset is given. A clear window, in which it stays under 1 just above the plasmon, is looked for only where the plasmon lies under 5 eV.", "At 633 nm, depending on the polarisation, it reflects 54% across c and 51% along c, a contrast of 3 points.", "The absorption of a small sphere of it in water has no strong, clear peak between 0.5 and 5 eV, but rises to 82 μm² per μm³ by 5 eV. The sphere's plasmon needs ε₁ near −3.5 and a small ε₂.", "From 2.49 eV to 2.97 eV, ε₁ is negative for one polarisation and positive for another, and that is the widest of several such stretches. But to count as hyperbolic it has to be larger in size than ε₂ in both, and no such range is 0.05 eV wide. Within that stretch it comes nearest at 2.79 eV, where ε is −1.8 + 20i across c and 1.7 + 19i along c.", "The remaining notes are on the crystal's structure and ground state.", "The ground state leaves out spin–orbit coupling, which is strong on Rh, and can change or remove the moments, and with them the order and any gap."]}, "run_times": {"this_property": ["r²SCAN single point with independent-particle optics (5 atoms, 1,600 k-points, 94 bands, k·p interpolation between the k-points, spin-polarised): 2.8 min on 4 vCPUs (AMD EPYC)."]}}